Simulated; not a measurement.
{"formula": "Ag2CdSnSe2S2", "space_group": "Fmm2", "property": "a calculation that gave no result", "of": {"calculation": "a switching path"}, "method": {"name": "a switching path, for the crystal as relaxed in r²SCAN+rVV10", "program": "The DFT code for the ground state"}, "notes": ["The remaining notes are on the crystal's structure and ground state.", "r²SCAN+rVV10 puts Cu's and Ag's filled d levels too high, so such a compound's gap is typically 0.6 to 1.1 eV too narrow, and can close."], "structure": {"cell": {"a": 8.147, "b": 8.372, "c": 12.096}, "sites": [["Ag", "8b", 0.25, 0.25, 0], ["Cd", "4a", 0, 0, 0.2307], ["Sn", "4a", 0, 0, 0.7364], ["Se", "8c", 0, 0.2445, 0.8604], ["S", "8d", 0.2376, 0, 0.6143]], "relaxed_in": "r²SCAN+rVV10", "starting_structure": "a calculated one from the Open Quantum Materials Database"}, "ground_state": {"method": "r²SCAN+rVV10", "program": "dft", "energy_above_hull_meV_per_atom": 24, "magnetic_order": "none"}, "notes_on_the_results": {"notes": ["The polarisation would be the change from a reference, a non-polar structure halfway to the reversed crystal, and each one that DFT was given couldn't be relaxed, or changed too far as it relaxed. The search found only far references, which take a large shear, or a shift of over 1.2 Å for some atom or 0.56 Å as a root mean square. A real crystal may well not switch by so long a route. Of four far references that were found, DFT was given only the nearest two."]}, "run_times": {"this_calculation": ["The learned potential PET-OMat, screening of polarisation-switching paths (8 atoms, 4 paths): 13 s on 4 vCPUs (Intel Xeon).", "r²SCAN+rVV10 relaxation, 6 runs (8 atoms): from 11 s (245 k-points, 5 steps) to 19 s (600 k-points, 6 steps) on 16 vCPUs (AMD EPYC), summing to 89 s.", "r²SCAN+rVV10 single point (8 atoms, 600 k-points): 26 s on 4 vCPUs (AMD EPYC).", "Together these used 26 vCPU-minutes."]}}